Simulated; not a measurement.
{"film": "amorphous In–Ga–Zn oxide (In:Ga:Zn = 1:2:1)", "defect": "one added H", "method": "Plane-wave PAW DFT in VASP 6.6.1, with the potentials In_d, Ga_d_GW, Zn, O and H, at 450 eV, in a periodic amorphous cell of about 72 metal atoms, made self-consistent at the one k-point (¼, ¼, ¼). Each run begins with a rough one in PBEsol, which in a charged cell gives a BRMIX warning, as it starts from neutral atoms. Every run is a single point at a structure that r²SCAN relaxed in our DFT code, in a cell that a learned potential had quenched. A defect's structure is a minimum from a search about one site. It needn't be the lowest there, nor its charge the stable one. The cell has one defect for about 100 O, and a uniform background cancels any charge. Its O are matched to the perfect film's by the least movement, which also names any vacant site, and a distance from the defect is from the nearest of that site and its H. The O K edge is the absorption of X-rays by one O's 1s electron, in the dipole approximation, as the mean of three polarisations. The cell is made self-consistent, without spin, with a whole 1s electron or half of one taken from that O and from the cell, in the meta-GGA r²SCAN or LAK. With that density held, the empty levels are found at four special k-points. A line's energy is its level, plus the cost in total energy of the whole hole in the same functional, plus one constant for each method, which puts crystalline ZnO's highest peak at 537.6 eV, the median of seven published spectra, which span 1.1 eV. Lines are Gaussians, 1 eV wide at half height, and there are no vibrations or excitations of a second electron. Everything is for 528 to 548 eV. The edge is where the cross-section first reaches 0.25 Mb, the mean energy is weighted by it, and a peak is a maximum that stands out by 3% of the highest. An initial-state shift is the depth of r²SCAN's 1s level with no hole, less the mean in the perfect cell. For that, the levels of the half of the atoms that lie furthest from the defect are aligned with the perfect cell's. The O is the hydroxyl's, or at a vacancy the one within 4 Å whose level the vacancy changes most, up or down. It's compared with the O at the same site of the perfect film. A film's spectrum would be the mean over all its O. The initial-state shifts aren't corrected for the charged defect's periodic images or background. In, Ga and Zn count as bonded to O within 2.65, 2.35 and 2.5 Å, and to H within 2.45, 2.2 and 2.25, and H to O within 1.3.", "film's_making": "The film is modelled by 8 cubic, periodic and stoichiometric cells of 171 atoms, with no surface and no hydrogen of their own. A learned potential cooled each from a melt, at 10 K/ps from 1,900 to 700 K, at no pressure. r²SCAN relaxed the cells to zero pressure, though a cube keeps a shear stress of about 1 GPa, and aged them: it put a vacancy (neutral, and +2) or a proton at each O, or a hydride beside each metal atom, relaxed, undid that and relaxed again, and kept any form that was over 0.04 eV lower with no O–O or metal–metal bond. A wider search can still find lower ones. A sputtered or ALD film isn't made so, and its structure may differ.", "known_errors": "At three sites in r²SCAN with a whole hole, a 3×3×3 mesh in place of the four k-points changed the cross-section by 1% on average, and moved the edge and peaks by at most 0.1 eV, though a faint peak can come or go. No larger cell was tried, and no second code has repeated a spectrum.", "lab_check": "Six measured peaks of crystalline β-Ga₂O₃, In₂O₃ and Mg(OH)₂ were compared with our nearest ones. On the scale that we had fixed beforehand, from the highest peaks of ZnO and MgO, r²SCAN's with a whole hole were 1.0 eV off on average, or 30% of the peaks' spacing, which misses our bar of 15%. That matched different peaks of MgO, so after seeing the spectra we set the scale here on ZnO alone. On it the miss is 0.5 eV (15%) with a whole hole in either functional, which is no fresh test. Half a hole does as well on the oxides, but gives no separate first peak in the hydroxide. The heights weren't checked, and we found no measured spectrum of a film like these or of a defect.", "series": "O K edges: added H atoms in amorphous In–Ga–Zn oxide (In:Ga:Zn = 1:2:1)", "cell": {"name": "cell 3, site 106", "atoms_with_no_defect": "In18 Ga36 Zn18 O99", "side_Å": 12.83, "film's_density_g/cm³": 5.66}, "charge": "+1", "hydrogen_is": "a hydroxyl", "atoms_within_4_Å_of_the_defect_or_described_below,_by_their_numbers_in_this_cell,_xyz_in_Å": "H 171: 0.00 0.00 0.00; O 107: 0.79 -0.17 -0.54; O 106: -1.46 -0.22 1.19; Ga 22: -0.17 -0.97 2.19; O 121: -1.71 0.45 -1.82; In 12: -0.28 -1.03 -2.33; In 4: 2.31 1.37 -0.07; O 73: 1.07 -2.21 1.60; In 2: -2.82 -0.75 -0.34; In 14: -1.07 2.38 -1.47; O 139: -1.45 2.59 0.69; O 72: -1.61 -2.28 -1.27; O 127: 1.01 2.81 -0.81; O 126: 0.62 0.30 3.17; Ga 42: 2.69 -1.71 0.80; Ga 25: -2.32 1.48 1.85; O 170: 3.07 -0.05 1.48; O 102: 2.69 1.15 -2.23; O 77: 3.43 -1.40 -0.91; O 155: 1.50 -1.54 -3.23; O 152: 2.45 2.33 1.93; Ga 35: 2.91 -0.66 -2.54", "O": "atom 107", "is": "a hydroxyl's O", "neighbours_(and_how_many_O_each_metal_has)": "In at 2.21 Å (6 O), In at 2.25 Å (5 O); H at 0.977 Å", "from_the_defect_Å": 0.98, "in_the_perfect_film": "Ga at 1.90 Å (4 O), In at 2.15 Å (6 O), In at 2.25 Å (5 O)", "moved_from_there_Å": 0.31, "initial-state_shift_in_r²SCAN_eV": 0.27, "of_which_the_change_from_the_perfect_film_eV": 0.6, "absorption_in_the_perfect_film": {"cross-section_in_Mb_at_every_0.5_eV_from_528_eV": {"r²SCAN, whole hole": "0.00 0.00 0.00 0.00 0.00 0.01 0.04 0.14 0.35 0.64 0.97 1.16 1.05 0.88 0.80 0.74 0.68 0.61 0.62 0.70 0.77 0.79 0.71 0.61 0.59 0.53 0.43 0.36 0.29 0.24 0.23 0.26 0.30 0.32 0.33 0.31 0.30 0.31 0.35 0.39 0.38", "r²SCAN, half a hole": "0.00 0.00 0.00 0.00 0.01 0.03 0.09 0.19 0.34 0.55 0.86 1.08 1.05 0.96 0.97 0.93 0.81 0.75 0.80 0.87 0.93 0.96 0.90 0.87 0.82 0.69 0.61 0.48 0.36 0.30 0.29 0.33 0.35 0.38 0.36 0.34 0.33 0.36 0.40 0.41 0.39", "LAK, whole hole": "0.00 0.00 0.00 0.00 0.00 0.01 0.05 0.15 0.36 0.65 0.97 1.14 1.04 0.88 0.78 0.72 0.65 0.58 0.59 0.67 0.73 0.75 0.68 0.59 0.57 0.52 0.43 0.36 0.30 0.26 0.24 0.26 0.30 0.31 0.31 0.29 0.29 0.31 0.35 0.38 0.36"}, "peaks_in_eV_(and_Mb)": {"r²SCAN, whole hole": "533.5 (1.16), 538.4 (0.79)", "r²SCAN, half a hole": "533.6 (1.10), 538.4 (0.97), 544.5 (0.38)", "LAK, whole hole": "533.5 (1.14), 538.4 (0.75)"}, "edge_eV": {"r²SCAN, whole hole": 531.8, "r²SCAN, half a hole": 531.71, "LAK, whole hole": 531.76}, "mean_energy_eV": {"r²SCAN, whole hole": 538.15, "r²SCAN, half a hole": 538.35, "LAK, whole hole": 538.13}}, "absorption_with_the_defect": {"cross-section_in_Mb_at_every_0.5_eV_from_528_eV": {"r²SCAN, whole hole": "0.00 0.00 0.00 0.00 0.00 0.00 0.00 0.01 0.02 0.08 0.21 0.46 0.77 1.02 1.02 0.98 1.01 0.97 0.83 0.77 0.89 1.04 0.98 0.86 0.73 0.59 0.50 0.47 0.46 0.47 0.43 0.35 0.30 0.29 0.31 0.35 0.38 0.39 0.42 0.44 0.43", "r²SCAN, half a hole": "0.00 0.00 0.00 0.00 0.00 0.00 0.00 0.01 0.04 0.11 0.21 0.37 0.63 0.90 0.88 0.74 0.74 0.79 0.75 0.72 0.85 1.05 1.15 1.21 1.18 1.00 0.80 0.69 0.67 0.67 0.57 0.45 0.40 0.37 0.39 0.42 0.43 0.45 0.49 0.49 0.49", "LAK, whole hole": "0.00 0.00 0.00 0.00 0.00 0.00 0.00 0.00 0.02 0.07 0.19 0.42 0.74 1.02 1.07 1.03 1.03 0.98 0.83 0.73 0.81 0.98 0.96 0.84 0.72 0.58 0.49 0.47 0.46 0.46 0.45 0.38 0.31 0.29 0.31 0.35 0.38 0.39 0.41 0.43 0.42"}, "peaks_in_eV_(and_Mb)": {"r²SCAN, whole hole": "534.7 (1.04), 536.1 (1.02), 538.6 (1.05)", "r²SCAN, half a hole": "534.7 (0.93), 536.5 (0.79), 539.6 (1.22)", "LAK, whole hole": "534.8 (1.08), 538.7 (1.00)"}, "edge_eV": {"r²SCAN, whole hole": 533.09, "r²SCAN, half a hole": 533.16, "LAK, whole hole": 533.16}, "mean_energy_eV": {"r²SCAN, whole hole": 539.13, "r²SCAN, half a hole": 539.74, "LAK, whole hole": 539.14}}, "change_from_the_perfect_film_eV": {"edge": {"r²SCAN, whole hole": 1.29, "r²SCAN, half a hole": 1.45, "LAK, whole hole": 1.4}, "mean energy": {"r²SCAN, whole hole": 0.98, "r²SCAN, half a hole": 1.39, "LAK, whole hole": 1.01}}, "run_times": ["r²SCAN ground state, with core levels and field gradients, in VASP, 2 runs (171 to 172 atoms): 743 to 829 s each on 16 vCPUs (AMD EPYC, Intel Xeon).", "r²SCAN single point with a core hole, and its absorption at that density, in VASP, 2 runs (171 to 172 atoms): 1,391 to 2,662 s each on 16 vCPUs (AMD EPYC, Intel Xeon).", "r²SCAN single point with half a core hole, and its absorption at that density, in VASP, 2 runs (171 to 172 atoms): 1,468 to 1,588 s each on 16 vCPUs (AMD EPYC).", "LAK single point with a core hole, and its absorption at that density, in VASP, 2 runs (171 to 172 atoms): 2,174 to 2,240 s each on 16 vCPUs (AMD EPYC, Intel Xeon).", "LAK ground state, with core levels and field gradients, in VASP, 2 runs (171 to 172 atoms): 876 to 1,006 s each on 16 vCPUs (AMD EPYC, Intel Xeon)."]}